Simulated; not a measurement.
{"formula": "AgMn5I12", "space_group": "C2/m", "property": "Bader charges", "method": {"name": "r²SCAN+U+rVV10 (U = 1.7 eV on Mn), with Bader's analysis of the density", "program": "our DFT code", "known_error": "In our tests on over 100 crystals, our DFT code's and VASP's mean charges of an element differed by 0.01 e in the median, and by about 0.3 e at most, in perchlorates, where our DFT code's match a calculation with all the electrons."}, "notes": ["Sites are numbered by element in the order of the structure's list, and are given only where an element's atoms differ by 0.05 e or more.", "A Bader charge is not an oxidation state: in a salt it's usually smaller, and in an alloy it also counts how the atoms share the space.", "Our own script averages the atoms' charges, and gives any maximum of the density on a bond between two like atoms of a non-metal or metalloid to those atoms.", "Electrons between the atoms, as in an electride, count as an atom's unless the density has a maximum there.", "The values leave out spin–orbit coupling.", "The remaining notes are on the crystal's structure and ground state.", "r²SCAN+U+rVV10 can choose the wrong magnetic order, or give one to a crystal that really has none."], "caution": "The crystal's structure or ground state is in some doubt; see the notes after the results.", "structure": {"cell": {"a": 7.131, "b": 12.448, "c": 13.878, "beta": 99.35}, "sites": [["Ag", "2a", 0, 0, 0], ["Mn", "2d", 0, 0.5, 0.5], ["Mn", "4g", 0, 0.331, 0], ["Mn", "4h", 0, 0.1664, 0.5], ["I", "4i", 0.1274, 0, 0.3776], ["I", "4i", 0.2956, 0, 0.8795], ["I", "8j", 0.128, 0.3335, 0.3781], ["I", "8j", 0.2141, 0.1712, 0.1241]], "relaxed_in": "r²SCAN+U+rVV10 (U = 1.7 eV on Mn)", "starting_structure": "a calculated one from the Alexandria database"}, "values": {"mean_charges_e": {"Ag": 0.43, "Mn": 1.21, "I": -0.54}, "charges_of_unlike_sites_e": {"I1": -0.6, "I2": -0.46, "I3": -0.6, "I4": -0.5}, "mean_basin_volumes_Å3": {"Ag": 19.4, "Mn": 13.4, "I": 43.4}}, "ground_state": {"method": "r²SCAN+U+rVV10", "program": "our DFT code", "energy_above_hull_meV_per_atom": 14, "magnetic_order": "ferromagnetic", "kind_of_order_is_decided_in_this_method": false}, "notes_on_the_results": {"notes": ["The remaining notes are on the crystal's structure and ground state.", "The crystal's relaxation moved far from the starting structure.", "The magnetic order is undecided, since the lowest states are too close to rank with confidence.", "The ground state's Fermi level lies about 0.2 eV below a gap of about 2.4 eV, with 1 hole between them for every 18 atoms.", "The crystal comes out as a metal with its U, which suits insulators: a U favours moments, and an order of charges or orbitals that would open a gap can be missed."]}, "run_times": {"this_property": ["Our DFT code, r²SCAN+U+rVV10 single point with Bader charges (18 atoms, 160 k-points, spin-polarised): 4.5 min on 16 vCPUs (Intel Xeon)."]}}